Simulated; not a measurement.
{"formula": "CoPd2Sn6", "space_group": "P2_1/c", "property": "relaxed structure and formation energy", "method": {"name": "r²SCAN", "program": "dft", "known_error": "On magnetic metals in our tests, it missed measured formation enthalpies by 0.08 eV per atom and volumes by 2% on average. Its competing phases and elements may have used any of our builds. Put on one zero, their energies agreed within 0.13 meV per atom in nine of ten, but about one magnetic run in fifty ended in another state."}, "notes": ["A learned potential took the relaxation's first steps, and DFT finished it. No distortion of lower symmetry was looked for, except any that an order of spins or orbitals brings, so the crystal may be unstable against one.", "The values with spin–orbit coupling rest on a further run, with no atom moved and the spins started along c. All the others leave it out.", "The hull is built from a list of measured and predicted phases of these elements, in the same method. Most of those were relaxed by a learned potential and then loosely by DFT, which in a few left the potential's cell as it was.", "In our tests the cohesive energies of 22 transition metals missed by 0.4 eV per atom on average, and a compound carries its elements' errors in proportion.", "The states at the Fermi level are averaged over about 0.1 eV.", "A label such as Sn1 counts that element's sites, in the structure's order.", "Our list of phases has no other structure of this formula, so none was compared.", "r²SCAN puts the magnetic metals Cr, Fe and Co too low in energy beside many of their compounds, so one that has been made can seem unstable, most of all where that element is among its competing phases. In our tests, the formation energies of CoSb, Co₂P, Zr₂Co, HfCo₂, FeGe, FeSi and Cr₃Si lay about 0.1 to 0.2 eV per atom above measured ones, but those of Pt's alloys with Cr or Fe (CrPt₃, FePt, FePt₃ and Fe₃Pt) lay about as far below. r²SCAN puts grey tin, the reference for Sn, about 0.1 eV per atom too far below white tin, the metal (against the real difference in Mehl et al., arXiv:2010.07168). So a metal's formation energy can be about 0.1 eV too high for each Sn atom, as our fit to measured intermetallics also finds, with a wide scatter. That changes its energy above the hull only where elemental Sn is a competing phase.", "r²SCAN can give a metal moments that are too large, or that the real one lacks, and can choose the wrong order."], "caution": "Some of these results are doubtful; see the notes after them.", "structure": {"cell": {"a": 6.846, "b": 6.599, "c": 10.762, "beta": 128.13}, "sites": [["Co", "2a", 0, 0, 0], ["Pd", "4e", 0.2259, 0.1716, 0.7382], ["Sn", "4e", 0.0859, 0.1658, 0.4233], ["Sn", "4e", 0.2861, 0.6527, 0.4458], ["Sn", "4e", 0.4021, 0.5479, 0.7781]], "relaxed_in": "r²SCAN", "before_relaxation": {"source": "a calculated one from the Alexandria database", "space_group": "P2_1/c", "cell": {"a": 6.856, "b": 6.673, "c": 10.778, "beta": 127.79}, "sites": [["Co", "2a", 0, 0, 0], ["Pd", "4e", 0.2241, 0.163, 0.74], ["Sn", "4e", 0.0892, 0.1676, 0.4268], ["Sn", "4e", 0.2879, 0.6564, 0.4483], ["Sn", "4e", 0.3998, 0.54, 0.7784]]}}, "values": {"formation_energy_eV_per_atom": -0.112, "energy_above_hull_meV_per_atom": 114, "cohesive_energy_eV_per_atom": 3.72, "band_gap_eV": 0.0, "states_at_fermi_level_per_eV_per_atom": 0.44, "unenhanced_sommerfeld_coefficient_mJ_per_K2_per_mol_of_atoms": 1.04, "density_g_per_cm3": 8.55, "volume_Å3_per_atom": 21.25, "magnetic_order": "antiferromagnetic", "kind_of_order_is_decided_in_this_method": false, "net_moment_μB_per_formula_unit": 0.0, "formation_energy_with_spin_orbit_eV_per_atom": -0.107, "band_gap_with_spin_orbit_eV": 0.0, "states_at_fermi_level_with_spin_orbit_per_eV_per_atom": 0.45, "dimensions_of_bonding": 3, "is_polar": false, "nearest_neighbours_Å": {"Co–Sn": 2.54, "Pd–Sn": 2.68}, "neighbours": {"Co": "6 Sn (2 at 2.54, 2 at 2.55 and 2 at 2.57 Å) and 2 Pd at 2.96 Å", "Pd": "8 Sn at 2.68 to 3.00 Å and 1 Co at 2.96 Å", "Sn1": "1 Co at 2.55 Å, 3 Pd (1 at 2.82 and 2 at 2.90 Å) and 3 Sn (1 at 3.05, 1 at 3.13 and 1 at 3.24 Å)", "Sn2": "1 Co at 2.57 Å, 3 Pd (1 at 2.93, 1 at 2.95 and 1 at 3.00 Å) and 4 Sn (1 at 3.09, 2 at 3.13 and 1 at 3.22 Å)", "Sn3": "1 Co at 2.54 Å, 2 Pd at 2.68 and 2.78 Å and 4 Sn at 3.05 to 3.24 Å"}, "lowest_mixture_of_other_formulas": [{"formula": "PdSn2", "space_group": "Fm-3m", "share_of_atoms": 0.667, "formation_energy_eV_per_atom": -0.338, "structure_is_by_analogy": true}, {"formula": "Sn", "share_of_atoms": 0.222}, {"formula": "Co", "share_of_atoms": 0.111}], "energy_above_that_mixture_meV_per_atom": 114}, "notes_on_the_results": {"notes": ["The formation energy is relative to ferromagnetic fcc Co (lower in r²SCAN than its usual form), fcc Pd (ferromagnetic in r²SCAN, unlike the real metal; the moments lower that metal by about 10 meV per Pd atom) and grey Sn.", "The PdSn₂ in the mixture lies 7 meV per atom below a measured form, which is in space group I4_1/acd (COD 1536200).", "The magnetic order is undecided, since the lowest states are too close to rank with confidence."]}, "run_times": {"relaxation_and_ground_state": ["The learned potential PET-OMat, first guess at the structure, which DFT may not use (18 atoms): 6 s on 4 vCPUs (AMD EPYC).", "r²SCAN single point, 2 runs (18 atoms): 38 s (80 k-points, light settings) and 49 s (30 k-points, spin-polarised) on 4 vCPUs (Intel Xeon).", "r²SCAN single point, 14 runs: from 12 s (18 atoms, 96 k-points, spin-polarised, light settings) to 3.1 min (18 atoms, 240 k-points, spin-polarised) on 16 vCPUs, summing to 19 min.", "r²SCAN relaxation, 7 runs: from 31 s (18 atoms, 96 k-points, spin-polarised, 7 steps) to 6.2 min (36 atoms, 120 k-points, spin-polarised, 5 steps) on 16 vCPUs, summing to 18 min.", "r²SCAN single point with band energies (36 atoms, 120 k-points, bands at 124 k-points, spin-polarised): 2.3 min on 16 vCPUs (AMD EPYC).", "r²SCAN single point with density of states (36 atoms, 45 k-points, 360-point k-mesh for the density of states, spin-polarised): 2.4 min on 16 vCPUs (Intel Xeon).", "r²SCAN+SOC single point with density of states (36 atoms, 45 k-points, 360-point k-mesh for the density of states): 10 min on 16 vCPUs (Intel Xeon).", "Together these used 14 vCPU-hours."]}}